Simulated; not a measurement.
{"formula": "AgMo6Se4S4", "space_group": "P1", "property": "Bader charges", "method": {"name": "r²SCAN, with Bader's analysis of the density", "program": "our DFT code", "known_error": "In our tests on over 100 crystals, our DFT code's and VASP's mean charges of an element differed by 0.01 e in the median, and by about 0.3 e at most, in perchlorates, where our DFT code's match a calculation with all the electrons."}, "notes": ["Sites are numbered by element in the order of the structure's list, and are given only where an element's atoms differ by 0.05 e or more.", "A Bader charge is not an oxidation state: in a salt it's usually smaller, and in an alloy it also counts how the atoms share the space.", "Our own script averages the atoms' charges, and gives any maximum of the density on a bond between two like atoms of a non-metal or metalloid to those atoms.", "Electrons between the atoms, as in an electride, count as an atom's unless the density has a maximum there."], "values": {"mean_charges_e": {"Ag": 0.47, "Mo": 0.96, "Se": -0.67, "S": -0.89}, "charges_of_unlike_sites_e": {"Mo1": 1.0, "Mo2": 0.95, "Mo3": 0.98, "Mo4": 0.94, "Mo5": 0.92, "Mo6": 0.97, "Se1": -0.63, "Se2": -0.7, "Se3": -0.72, "Se4": -0.63}, "mean_basin_volumes_Å3": {"Ag": 20.6, "Mo": 13.6, "Se": 26.3, "S": 22.5}}, "structure": {"cell": {"a": 6.689, "b": 6.644, "c": 6.721, "alpha": 91.88, "beta": 93.99, "gamma": 92.28}, "sites": [["Ag", "1a", 0, 0, 0], ["Mo", "1a", 0.2696, 0.4348, 0.4904], ["Mo", "1a", 0.4585, 0.1166, 0.6346], ["Mo", "1a", 0.4953, 0.472, 0.8509], ["Mo", "1a", 0.5942, 0.2907, 0.3149], ["Mo", "1a", 0.6339, 0.6369, 0.5373], ["Mo", "1a", 0.8205, 0.3245, 0.6822], ["Se", "1a", 0.2603, 0.1029, 0.2923], ["Se", "1a", 0.4184, 0.6217, 0.206], ["Se", "1a", 0.7873, 0.9999, 0.4699], ["Se", "1a", 0.8369, 0.6503, 0.8839], ["S", "1a", 0.1848, 0.2743, 0.7995], ["S", "1a", 0.327, 0.7505, 0.6875], ["S", "1a", 0.6507, 0.1575, 0.9573], ["S", "1a", 0.9095, 0.4804, 0.3718]], "relaxed_in": "r²SCAN", "starting_structure": "a calculated one from the Alexandria database"}, "ground_state": {"method": "r²SCAN", "program": "our DFT code", "energy_above_hull_meV_per_atom": 45, "magnetic_order": "none"}, "run_times": {"this_property": ["Our DFT code, r²SCAN single point with Bader charges (15 atoms, 320 k-points): 51 s on 16 vCPUs (AMD EPYC)."]}}